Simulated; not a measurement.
{"material": "amorphous Zr₀.₈Al₀.₂O₁.₁₆N₀.₅ on GaN", "family": "amorphous insulators on GaN and silicon carbide", "design": {"channel": "GaN", "host": "Zr", "guest": "Al", "share": 0.2, "nitrogen": 0.3}, "what": "one periodic stack of amorphous Zr₀.₈Al₀.₂O₁.₁₆N₀.₅ and GaN(0001), with two interfaces", "formula": "Al8Ga120Zr32H18N142O52", "method": "Quenched from the melt with the learned potential PET-MAD, and partly relaxed in r²SCAN with the channel's inner planes held. The barriers use this stack's line-up, HSE06 edges for the channel, and dielectric-dependent PBE0 edges for the vibrating glass. The channel is two mirrored halves, whose backs are capped with hydrogen and face each other across a gap.", "check_against_measurements": {"summary": "Barriers for holes were compared with 18 photoemission values from three groups, mostly of simple oxides on GaN. A change of insulator within one group's values was 0.63 eV off, against 1.03 eV for predicting no change, but among the metal oxides alone it was hardly better than predicting no change. Barriers for electrons failed the same check (1.6 eV off, no better than no change), and oxynitrides, the interface's own dipole and the other properties are unchecked.", "properties": {"barrier for holes": {"bar": "missed, with an error in a change of 0.63 eV, where 0.5 was allowed and predicting no change gives 1.03", "least_change_taken_as_resolved": "0.65 eV"}}, "failed": {"barrier for electrons": "an error in a change of 1.63 eV, against a bar of 0.50 and 1.60 for predicting no change"}}, "known_limit": "Against 12 measured cases on GaN and SiC, ten of this method's conduction edges were within about 0.8 eV, as often high as low. MgO's was about 3 eV too low, and that of an oxide of Al and Ti 1.5 eV too high. So a change in the barrier for electrons between insulators was no better than predicting none.", "caveats": ["By our own rule, a cell is partly crystallised if its cations' strongest Bragg peak is over half a perfect crystal's. Glassy ones have 0.15 to 0.4 of it, and some lie between.", "The hybrid's gaps of these glasses can miss those of real films by about 2 eV either way. Silica's is 9.9 eV against a measured 8.9 (Afanas'ev and Stesmans, 2000), and MgO's barriers on GaN are 2.3 eV for holes and 0.1 for electrons, against a measured 1.2 and 2.8 (Supardan and colleagues, 2019)."], "against_photoemission": "This very pair wasn't compared. In the check's ZrO₂ on GaN, the insulator's conduction edge over the channel's valence edge is 0.32 eV below one group's measured value, and the barrier for holes is 0.75 eV above one group's measured value. Nitrogen moves the valence edge, and this design may miss by another amount.", "quench_ps": 13.8, "partly_crystallised": false, "strongest_bragg_peak_of_the_cations": 0.281, "barriers_ev": {"electrons": 0.677, "holes": 0.197}, "r2scan_gap_at_one_k_point_ev": 1.925, "largest_force_left_ev_angstrom": 0.085, "structure_from_learned_potential": {"lattice_angstrom": [[9.567, 5.524, 0.0], [-9.567, 5.524, 0.0], [0.0, 0.0, 44.353]], "sites_fractional": [["Ga", 0.0063, 0.5061, 0.6322], ["Ga", 0.1676, 0.8349, 0.6323], ["Ga", 0.0019, 0.0012, 0.6334], ["Ga", 0.1713, 0.3372, 0.6329], ["Ga", 0.3358, 0.6711, 0.6331], ["Ga", 0.3307, 0.1657, 0.6289], ["Ga", 0.5031, 0.5058, 0.6321], ["Ga", 0.6632, 0.838, 0.6317], ["Ga", 0.5019, 0.0031, 0.633], ["Ga", 0.6714, 0.3355, 0.6322], ["Ga", 0.8364, 0.6686, 0.6303], ["Ga", 0.8348, 0.1698, 0.6327], ["N", 0.1707, 0.6707, 0.618], ["N", 0.3349, 0.9999, 0.6176], ["N", 0.1658, 0.1702, 0.6173], ["N", 0.3354, 0.5049, 0.6182], ["N", 0.498, 0.8361, 0.6175], ["N", 0.5025, 0.3358, 0.6183], ["N", 0.6695, 0.6724, 0.6177], ["N", 0.8347, 0.0024, 0.6191], ["N", 0.6681, 0.168, 0.6179], ["N", 0.8372, 0.5012, 0.6175], ["N", 0.0026, 0.8351, 0.6174], ["N", 0.0029, 0.3369, 0.6189], ["Ga", 0.1675, 0.6673, 0.574], ["Ga", 0.3338, 0.9992, 0.5737], ["Ga", 0.1658, 0.1671, 0.5737], ["Ga", 0.3333, 0.5007, 0.5742], ["Ga", 0.4993, 0.8335, 0.5738], ["Ga", 0.5009, 0.3341, 0.5739], ["Ga", 0.6668, 0.6675, 0.5738], ["Ga", 0.8338, 0.0004, 0.5745], ["Ga", 0.6667, 0.1665, 0.5741], ["Ga", 0.834, 0.4998, 0.5737], ["Ga", 0.0007, 0.8339, 0.5738], ["Ga", 0.0004, 0.3338, 0.5744], ["N", 0.0, 0.5, 0.5596], ["N", 0.1667, 0.8333, 0.5596], ["N", 0.0, 0.0, 0.5596], ["N", 0.1667, 0.3333, 0.5596], ["N", 0.3333, 0.6667, 0.5596], ["N", 0.3333, 0.1667, 0.5596], ["N", 0.5, 0.5, 0.5596], ["N", 0.6667, 0.8333, 0.5596], ["N", 0.5, 0.0, 0.5596], ["N", 0.6667, 0.3333, 0.5596], ["N", 0.8333, 0.6667, 0.5596], ["N", 0.8333, 0.1667, 0.5596], ["Ga", 0.0, 0.5, 0.5155], ["Ga", 0.1667, 0.8333, 0.5155], ["Ga", 0.0, 0.0, 0.5155], ["Ga", 0.1667, 0.3333, 0.5155], ["Ga", 0.3333, 0.6667, 0.5155], ["Ga", 0.3333, 0.1667, 0.5155], ["Ga", 0.5, 0.5, 0.5155], ["Ga", 0.6667, 0.8333, 0.5155], ["Ga", 0.5, 0.0, 0.5155], ["Ga", 0.6667, 0.3333, 0.5155], ["Ga", 0.8333, 0.6667, 0.5155], ["Ga", 0.8333, 0.1667, 0.5155], ["N", 0.1667, 0.6667, 0.501], ["N", 0.3333, 1.0, 0.501], ["N", 0.1667, 0.1667, 0.501], ["N", 0.3333, 0.5, 0.501], ["N", 0.5, 0.8333, 0.501], ["N", 0.5, 0.3333, 0.501], ["N", 0.6667, 0.6667, 0.501], ["N", 0.8333, 1.0, 0.501], ["N", 0.6667, 0.1667, 0.501], ["N", 0.8333, 0.5, 0.501], ["N", 0.0, 0.8333, 0.501], ["N", 1.0, 0.3333, 0.501], ["Ga", 0.1667, 0.6667, 0.4569], ["Ga", 0.3333, 1.0, 0.4569], ["Ga", 0.1667, 0.1667, 0.4569], ["Ga", 0.3333, 0.5, 0.4569], ["Ga", 0.5, 0.8333, 0.4569], ["Ga", 0.5, 0.3333, 0.4569], ["Ga", 0.6667, 0.6667, 0.4569], ["Ga", 0.8333, 1.0, 0.4569], ["Ga", 0.6667, 0.1667, 0.4569], ["Ga", 0.8333, 0.5, 0.4569], ["Ga", 0.0, 0.8333, 0.4569], ["Ga", 1.0, 0.3333, 0.4569], ["N", 0.0, 0.5, 0.4425], ["N", 0.1667, 0.8333, 0.4425], ["N", 0.0, 0.0, 0.4425], ["N", 0.1667, 0.3333, 0.4425], ["N", 0.3333, 0.6667, 0.4425], ["N", 0.3333, 0.1667, 0.4425], ["N", 0.5, 0.5, 0.4425], ["N", 0.6667, 0.8333, 0.4425], ["N", 0.5, 0.0, 0.4425], ["N", 0.6667, 0.3333, 0.4425], ["N", 0.8333, 0.6667, 0.4425], ["N", 0.8333, 0.1667, 0.4425], ["Ga", 0.0, 0.5, 0.3984], ["Ga", 0.1667, 0.8333, 0.3984], ["Ga", 0.0, 0.0, 0.3984], ["Ga", 0.1667, 0.3333, 0.3984], ["Ga", 0.3333, 0.6667, 0.3984], ["Ga", 0.3333, 0.1667, 0.3984], ["Ga", 0.5, 0.5, 0.3984], ["Ga", 0.6667, 0.8333, 0.3984], ["Ga", 0.5, 0.0, 0.3984], ["Ga", 0.6667, 0.3333, 0.3984], ["Ga", 0.8333, 0.6667, 0.3984], ["Ga", 0.8333, 0.1667, 0.3984], ["N", 0.1667, 0.6667, 0.3839], ["N", 0.3333, 1.0, 0.3839], ["N", 0.1667, 0.1667, 0.3839], ["N", 0.3333, 0.5, 0.3839], ["N", 0.5, 0.8333, 0.3839], ["N", 0.5, 0.3333, 0.3839], ["N", 0.6667, 0.6667, 0.3839], ["N", 0.8333, 1.0, 0.3839], ["N", 0.6667, 0.1667, 0.3839], ["N", 0.8333, 0.5, 0.3839], ["N", 0.0, 0.8333, 0.3839], ["N", 1.0, 0.3333, 0.3839], ["H", 0.3333, 1.0, 0.3609], ["H", 0.1667, 0.1667, 0.3609], ["H", 0.3333, 0.5, 0.3609], ["H", 0.5, 0.8333, 0.3609], ["H", 0.6667, 0.6667, 0.3609], ["H", 0.6667, 0.1667, 0.3609], ["H", 0.8333, 0.5, 0.3609], ["H", 0.0, 0.8333, 0.3609], ["H", 1.0, 0.3333, 0.3609], ["Ga", 0.0024, 0.4986, 0.9985], ["Ga", 0.1667, 0.8327, 0.9984], ["Ga", 0.0016, 0.0007, 0.0005], ["Ga", 0.1717, 0.3327, 0.9976], ["Ga", 0.3345, 0.6671, 0.001], ["Ga", 0.3405, 0.1663, 0.9987], ["Ga", 0.5027, 0.5013, 0.9982], ["Ga", 0.6694, 0.8312, 0.0022], ["Ga", 0.5049, 0.0008, 0.0014], ["Ga", 0.6705, 0.3314, 0.9983], ["Ga", 0.8313, 0.6632, 0.0029], ["Ga", 0.8363, 0.169, 0.0018], ["N", 0.1674, 0.6664, 0.0141], ["N", 0.3348, 0.9975, 0.014], ["N", 0.1707, 0.1664, 0.0137], ["N", 0.3352, 0.4998, 0.0136], ["N", 0.5023, 0.8321, 0.0147], ["N", 0.5046, 0.3358, 0.0138], ["N", 0.6652, 0.6642, 0.0156], ["N", 0.8354, 0.0011, 0.015], ["N", 0.6696, 0.1664, 0.0152], ["N", 0.8356, 0.4967, 0.0146], ["N", 0.0013, 0.8339, 0.0141], ["N", 0.0052, 0.3336, 0.0139], ["Ga", 0.1663, 0.6666, 0.0582], ["Ga", 0.333, 0.9998, 0.0582], ["Ga", 0.1678, 0.1673, 0.0579], ["Ga", 0.3336, 0.4995, 0.058], ["Ga", 0.5001, 0.8331, 0.0589], ["Ga", 0.5009, 0.334, 0.0578], ["Ga", 0.6657, 0.6655, 0.0592], ["Ga", 0.834, 0.0004, 0.059], ["Ga", 0.667, 0.1672, 0.0589], ["Ga", 0.8335, 0.4985, 0.0584], ["Ga", 0.0009, 0.8339, 0.0585], ["Ga", 0.0016, 0.3341, 0.0582], ["N", 0.0, 0.5, 0.073], ["N", 0.1667, 0.8333, 0.073], ["N", 0.0, 0.0, 0.073], ["N", 0.1667, 0.3333, 0.073], ["N", 0.3333, 0.6667, 0.073], ["N", 0.3333, 0.1667, 0.073], ["N", 0.5, 0.5, 0.073], ["N", 0.6667, 0.8333, 0.073], ["N", 0.5, 0.0, 0.073], ["N", 0.6667, 0.3333, 0.073], ["N", 0.8333, 0.6667, 0.073], ["N", 0.8333, 0.1667, 0.073], ["Ga", 0.0, 0.5, 0.1171], ["Ga", 0.1667, 0.8333, 0.1171], ["Ga", 0.0, 0.0, 0.1171], ["Ga", 0.1667, 0.3333, 0.1171], ["Ga", 0.3333, 0.6667, 0.1171], ["Ga", 0.3333, 0.1667, 0.1171], ["Ga", 0.5, 0.5, 0.1171], ["Ga", 0.6667, 0.8333, 0.1171], ["Ga", 0.5, 0.0, 0.1171], ["Ga", 0.6667, 0.3333, 0.1171], ["Ga", 0.8333, 0.6667, 0.1171], ["Ga", 0.8333, 0.1667, 0.1171], ["N", 0.1667, 0.6667, 0.1315], ["N", 0.3333, 1.0, 0.1315], ["N", 0.1667, 0.1667, 0.1315], ["N", 0.3333, 0.5, 0.1315], ["N", 0.5, 0.8333, 0.1315], ["N", 0.5, 0.3333, 0.1315], ["N", 0.6667, 0.6667, 0.1315], ["N", 0.8333, 1.0, 0.1315], ["N", 0.6667, 0.1667, 0.1315], ["N", 0.8333, 0.5, 0.1315], ["N", 0.0, 0.8333, 0.1315], ["N", 1.0, 0.3333, 0.1315], ["Ga", 0.1667, 0.6667, 0.1757], ["Ga", 0.3333, 1.0, 0.1757], ["Ga", 0.1667, 0.1667, 0.1757], ["Ga", 0.3333, 0.5, 0.1757], ["Ga", 0.5, 0.8333, 0.1757], ["Ga", 0.5, 0.3333, 0.1757], ["Ga", 0.6667, 0.6667, 0.1757], ["Ga", 0.8333, 1.0, 0.1757], ["Ga", 0.6667, 0.1667, 0.1757], ["Ga", 0.8333, 0.5, 0.1757], ["Ga", 0.0, 0.8333, 0.1757], ["Ga", 1.0, 0.3333, 0.1757], ["N", 0.0, 0.5, 0.1901], ["N", 0.1667, 0.8333, 0.1901], ["N", 0.0, 0.0, 0.1901], ["N", 0.1667, 0.3333, 0.1901], ["N", 0.3333, 0.6667, 0.1901], ["N", 0.3333, 0.1667, 0.1901], ["N", 0.5, 0.5, 0.1901], ["N", 0.6667, 0.8333, 0.1901], ["N", 0.5, 0.0, 0.1901], ["N", 0.6667, 0.3333, 0.1901], ["N", 0.8333, 0.6667, 0.1901], ["N", 0.8333, 0.1667, 0.1901], ["Ga", 0.0, 0.5, 0.2342], ["Ga", 0.1667, 0.8333, 0.2342], ["Ga", 0.0, 0.0, 0.2342], ["Ga", 0.1667, 0.3333, 0.2342], ["Ga", 0.3333, 0.6667, 0.2342], ["Ga", 0.3333, 0.1667, 0.2342], ["Ga", 0.5, 0.5, 0.2342], ["Ga", 0.6667, 0.8333, 0.2342], ["Ga", 0.5, 0.0, 0.2342], ["Ga", 0.6667, 0.3333, 0.2342], ["Ga", 0.8333, 0.6667, 0.2342], ["Ga", 0.8333, 0.1667, 0.2342], ["N", 0.1667, 0.6667, 0.2487], ["N", 0.3333, 1.0, 0.2487], ["N", 0.1667, 0.1667, 0.2487], ["N", 0.3333, 0.5, 0.2487], ["N", 0.5, 0.8333, 0.2487], ["N", 0.5, 0.3333, 0.2487], ["N", 0.6667, 0.6667, 0.2487], ["N", 0.8333, 1.0, 0.2487], ["N", 0.6667, 0.1667, 0.2487], ["N", 0.8333, 0.5, 0.2487], ["N", 0.0, 0.8333, 0.2487], ["N", 1.0, 0.3333, 0.2487], ["H", 0.3333, 1.0, 0.2717], ["H", 0.1667, 0.1667, 0.2717], ["H", 0.3333, 0.5, 0.2717], ["H", 0.5, 0.8333, 0.2717], ["H", 0.6667, 0.6667, 0.2717], ["H", 0.6667, 0.1667, 0.2717], ["H", 0.8333, 0.5, 0.2717], ["H", 0.0, 0.8333, 0.2717], ["H", 1.0, 0.3333, 0.2717], ["O", 0.8271, 0.6531, 0.672], ["O", 0.0019, 0.2507, 0.8475], ["O", 0.3224, 0.1497, 0.671], ["N", 0.0108, 0.3627, 0.7899], ["O", 0.7471, 0.8853, 0.8565], ["Zr", 0.3521, 0.508, 0.7042], ["O", 0.8353, 0.1588, 0.9577], ["Zr", 0.6713, 0.1649, 0.7044], ["O", 0.0203, 0.9632, 0.8396], ["O", 0.9679, 0.1668, 0.736], ["N", 0.8991, 0.5608, 0.7836], ["O", 0.3514, 0.989, 0.779], ["O", 0.039, 0.8461, 0.7874], ["Zr", 0.5357, 0.8535, 0.8815], ["O", 0.0292, 0.5417, 0.6745], ["O", 0.585, 0.2618, 0.8977], ["Zr", 0.6561, 0.1562, 0.9288], ["Zr", 0.0078, 0.2968, 0.7036], ["Zr", 0.8285, 0.837, 0.8229], ["O", 0.0255, 0.9953, 0.6732], ["O", 0.6293, 0.8248, 0.6733], ["N", 0.8234, 0.8365, 0.7294], ["N", 0.3405, 0.2991, 0.9023], ["Zr", 0.4149, 0.3579, 0.8168], ["O", 0.6524, 0.0475, 0.854], ["Zr", 0.8694, 0.1776, 0.7736], ["O", 0.3195, 0.7359, 0.8975], ["Zr", 0.9771, 0.6539, 0.9378], ["Zr", 0.8465, 0.1025, 0.8737], ["O", 0.1401, 0.8081, 0.8366], ["Al", 0.1588, 0.6033, 0.8806], ["O", 0.0275, 0.6663, 0.7248], ["O", 0.3352, 0.6889, 0.6763], ["N", 0.525, 0.6711, 0.7272], ["O", 0.8385, 0.2535, 0.901], ["N", 0.1801, 0.337, 0.9538], ["Zr", 0.4843, 0.3176, 0.6908], ["Al", 0.4931, 0.8478, 0.697], ["O", 0.6316, 0.9747, 0.7251], ["O", 0.8124, 0.9801, 0.791], ["O", 0.4765, 0.9957, 0.902], ["Zr", 0.9011, 0.7349, 0.7534], ["N", 0.5387, 0.3488, 0.7793], ["Al", 0.343, 0.8328, 0.7626], ["Zr", 0.0115, 0.3459, 0.9318], ["N", 0.0145, 0.6357, 0.8914], ["N", 0.5955, 0.3914, 0.8389], ["O", 0.4003, 0.051, 0.8371], ["O", 0.7229, 0.7049, 0.7824], ["Zr", 0.5501, 0.514, 0.7567], ["O", 0.146, 0.5614, 0.8407], ["O", 0.8176, 0.653, 0.9613], ["Zr", 0.3602, 0.1603, 0.7531], ["Zr", 0.3361, 0.6333, 0.8112], ["Zr", 0.7533, 0.4793, 0.8688], ["O", 0.2784, 0.19, 0.8464], ["O", 0.4265, 0.5286, 0.7895], ["Zr", 0.182, 0.1514, 0.9345], ["O", 0.209, 0.0312, 0.7266], ["O", 0.5308, 0.6854, 0.9047], ["O", 0.5142, 0.9902, 0.9592], ["Al", 0.8287, 0.0023, 0.9451], ["N", 0.6601, 0.3005, 0.9562], ["N", 0.6877, 0.1737, 0.7909], ["N", 0.3913, 0.3631, 0.7276], ["N", 0.1588, 0.8192, 0.9548], ["O", 0.259, 0.1791, 0.7899], ["O", 0.4447, 0.7843, 0.8415], ["O", 0.3165, 0.4534, 0.8397], ["O", 0.9903, 0.0206, 0.9577], ["Zr", 0.7001, 0.7107, 0.6959], ["O", 0.3449, 0.6833, 0.9575], ["Zr", 0.1983, 0.3103, 0.8726], ["O", 0.1798, 0.3547, 0.6749], ["O", 0.2072, 0.9929, 0.8946], ["Zr", 0.3937, 0.1412, 0.8781], ["Al", 0.0627, 0.7022, 0.8045], ["O", 0.7241, 0.5536, 0.727], ["Zr", 0.2078, 0.0084, 0.8169], ["N", 0.9992, 0.4941, 0.9553], ["Al", 0.1822, 0.7046, 0.6971], ["Zr", 0.3388, 0.853, 0.9362], ["Zr", 0.5384, 0.0025, 0.8139], ["Zr", 0.0365, 0.5114, 0.7583], ["O", 0.0265, 0.1512, 0.9002], ["N", 0.491, 0.8322, 0.7832], ["N", 0.1718, 0.4559, 0.8987], ["Zr", 0.0237, 0.8192, 0.8758], ["O", 0.726, 0.9817, 0.9112], ["O", 0.178, 0.844, 0.6748], ["N", 0.6781, 0.3349, 0.6754], ["O", 0.5239, 0.0016, 0.6746], ["O", 0.8402, 0.1874, 0.6747], ["Zr", 0.6635, 0.8468, 0.7562], ["Al", 0.0022, 0.3956, 0.8303], ["Zr", 0.5212, 0.3494, 0.9351], ["O", 0.8506, 0.4025, 0.8407], ["O", 0.3359, 0.8111, 0.7224], ["Zr", 0.3483, 0.5344, 0.9309], ["O", 0.5178, 0.1917, 0.7228], ["N", 0.5024, 0.5065, 0.6745], ["Zr", 0.7183, 0.3723, 0.8013], ["N", 0.2001, 0.6789, 0.7829], ["N", 0.5114, 0.521, 0.9543], ["N", 0.349, 0.1753, 0.9562], ["O", 0.6887, 0.525, 0.9077], ["O", 0.8952, 0.8004, 0.9099], ["Al", 0.1702, 0.9976, 0.6888], ["O", 0.1622, 0.4928, 0.7234], ["Zr", 0.6959, 0.6903, 0.9298], ["O", 0.7045, 0.8407, 0.9606], ["O", 0.8402, 0.6807, 0.848], ["N", 0.8573, 0.3436, 0.7262], ["Zr", 0.8484, 0.5024, 0.6984]]}, "structure_after_r2scan": {"lattice_angstrom": [[9.567, 5.524, 0.0], [-9.567, 5.524, 0.0], [0.0, 0.0, 44.353]], "sites_fractional": [["Ga", 0.005, 0.505, 0.6326], ["Ga", 0.1663, 0.8335, 0.6325], ["Ga", 0.001, 0.0, 0.6336], ["Ga", 0.1689, 0.3352, 0.6332], ["Ga", 0.3341, 0.6693, 0.6333], ["Ga", 0.3295, 0.1642, 0.6293], ["Ga", 0.5007, 0.5033, 0.6329], ["Ga", 0.6617, 0.8362, 0.6322], ["Ga", 0.5001, 0.0007, 0.6332], ["Ga", 0.6698, 0.3333, 0.6328], ["Ga", 0.835, 0.6674, 0.6309], ["Ga", 0.8332, 0.1679, 0.633], ["N", 0.1693, 0.6695, 0.6181], ["N", 0.3336, 0.9985, 0.6178], ["N", 0.165, 0.169, 0.6174], ["N", 0.3335, 0.5032, 0.6184], ["N", 0.4969, 0.8343, 0.6176], ["N", 0.501, 0.3339, 0.6184], ["N", 0.6679, 0.6707, 0.6182], ["N", 0.8333, 0.0008, 0.6193], ["N", 0.6666, 0.1659, 0.6181], ["N", 0.8359, 0.5, 0.6179], ["N", 0.0013, 0.8335, 0.6176], ["N", 0.0012, 0.3357, 0.619], ["Ga", 0.1673, 0.6672, 0.5741], ["Ga", 0.3337, 0.9991, 0.5739], ["Ga", 0.1657, 0.1672, 0.5738], ["Ga", 0.3332, 0.5006, 0.5744], ["Ga", 0.4992, 0.8334, 0.574], ["Ga", 0.5008, 0.334, 0.5741], ["Ga", 0.6667, 0.6673, 0.5741], ["Ga", 0.8336, 0.0001, 0.5747], ["Ga", 0.6665, 0.1664, 0.5742], ["Ga", 0.8338, 0.4998, 0.574], ["Ga", 0.0005, 0.8337, 0.574], ["Ga", 0.0003, 0.3337, 0.5746], ["N", 0.0, 0.5, 0.5596], ["N", 0.1667, 0.8333, 0.5596], ["N", 0.0, 0.0, 0.5596], ["N", 0.1667, 0.3333, 0.5596], ["N", 0.3333, 0.6667, 0.5596], ["N", 0.3333, 0.1667, 0.5596], ["N", 0.5, 0.5, 0.5596], ["N", 0.6667, 0.8333, 0.5596], ["N", 0.5, 0.0, 0.5596], ["N", 0.6667, 0.3333, 0.5596], ["N", 0.8333, 0.6667, 0.5596], ["N", 0.8333, 0.1667, 0.5596], ["Ga", 0.0, 0.5, 0.5155], ["Ga", 0.1667, 0.8333, 0.5155], ["Ga", 0.0, 0.0, 0.5155], ["Ga", 0.1667, 0.3333, 0.5155], ["Ga", 0.3333, 0.6667, 0.5155], ["Ga", 0.3333, 0.1667, 0.5155], ["Ga", 0.5, 0.5, 0.5155], ["Ga", 0.6667, 0.8333, 0.5155], ["Ga", 0.5, 0.0, 0.5155], ["Ga", 0.6667, 0.3333, 0.5155], ["Ga", 0.8333, 0.6667, 0.5155], ["Ga", 0.8333, 0.1667, 0.5155], ["N", 0.1667, 0.6667, 0.501], ["N", 0.3333, 1.0, 0.501], ["N", 0.1667, 0.1667, 0.501], ["N", 0.3333, 0.5, 0.501], ["N", 0.5, 0.8333, 0.501], ["N", 0.5, 0.3333, 0.501], ["N", 0.6667, 0.6667, 0.501], ["N", 0.8333, 1.0, 0.501], ["N", 0.6667, 0.1667, 0.501], ["N", 0.8333, 0.5, 0.501], ["N", 0.0, 0.8333, 0.501], ["N", 1.0, 0.3333, 0.501], ["Ga", 0.1667, 0.6667, 0.4569], ["Ga", 0.3333, 1.0, 0.4569], ["Ga", 0.1667, 0.1667, 0.4569], ["Ga", 0.3333, 0.5, 0.4569], ["Ga", 0.5, 0.8333, 0.4569], ["Ga", 0.5, 0.3333, 0.4569], ["Ga", 0.6667, 0.6667, 0.4569], ["Ga", 0.8333, 1.0, 0.4569], ["Ga", 0.6667, 0.1667, 0.4569], ["Ga", 0.8333, 0.5, 0.4569], ["Ga", 0.0, 0.8333, 0.4569], ["Ga", 1.0, 0.3333, 0.4569], ["N", 0.0, 0.5, 0.4425], ["N", 0.1667, 0.8333, 0.4425], ["N", 0.0, 0.0, 0.4425], ["N", 0.1667, 0.3333, 0.4425], ["N", 0.3333, 0.6667, 0.4425], ["N", 0.3333, 0.1667, 0.4425], ["N", 0.5, 0.5, 0.4425], ["N", 0.6667, 0.8333, 0.4425], ["N", 0.5, 0.0, 0.4425], ["N", 0.6667, 0.3333, 0.4425], ["N", 0.8333, 0.6667, 0.4425], ["N", 0.8333, 0.1667, 0.4425], ["Ga", 0.0, 0.5, 0.3984], ["Ga", 0.1667, 0.8333, 0.3984], ["Ga", 0.0, 0.0, 0.3984], ["Ga", 0.1667, 0.3333, 0.3984], ["Ga", 0.3333, 0.6667, 0.3984], ["Ga", 0.3333, 0.1667, 0.3984], ["Ga", 0.5, 0.5, 0.3984], ["Ga", 0.6667, 0.8333, 0.3984], ["Ga", 0.5, 0.0, 0.3984], ["Ga", 0.6667, 0.3333, 0.3984], ["Ga", 0.8333, 0.6667, 0.3984], ["Ga", 0.8333, 0.1667, 0.3984], ["N", 0.1667, 0.6667, 0.3839], ["N", 0.3333, 1.0, 0.3839], ["N", 0.1667, 0.1667, 0.3839], ["N", 0.3333, 0.5, 0.3839], ["N", 0.5, 0.8333, 0.3839], ["N", 0.5, 0.3333, 0.3839], ["N", 0.6667, 0.6667, 0.3839], ["N", 0.8333, 1.0, 0.3839], ["N", 0.6667, 0.1667, 0.3839], ["N", 0.8333, 0.5, 0.3839], ["N", 0.0, 0.8333, 0.3839], ["N", 1.0, 0.3333, 0.3839], ["H", 0.3333, 1.0, 0.3609], ["H", 0.1667, 0.1667, 0.3609], ["H", 0.3333, 0.5, 0.3609], ["H", 0.5, 0.8333, 0.3609], ["H", 0.6667, 0.6667, 0.3609], ["H", 0.6667, 0.1667, 0.3609], ["H", 0.8333, 0.5, 0.3609], ["H", 0.0, 0.8333, 0.3609], ["H", 1.0, 0.3333, 0.3609], ["Ga", 0.9994, 0.4972, 0.9988], ["Ga", 0.1631, 0.8309, 0.9988], ["Ga", 0.9988, 0.0002, 0.0007], ["Ga", 0.1678, 0.3313, 0.9973], ["Ga", 0.3315, 0.6655, 0.001], ["Ga", 0.3359, 0.1651, 0.9991], ["Ga", 0.4994, 0.5004, 0.9984], ["Ga", 0.6679, 0.8316, 0.0017], ["Ga", 0.5014, 0.9992, 0.0014], ["Ga", 0.6667, 0.3297, 0.998], ["Ga", 0.8279, 0.6623, 0.0029], ["Ga", 0.8329, 0.1668, 0.0012], ["N", 0.165, 0.6651, 0.0144], ["N", 0.3321, 0.9963, 0.0142], ["N", 0.1675, 0.1657, 0.014], ["N", 0.3321, 0.4986, 0.0137], ["N", 0.5004, 0.8309, 0.0146], ["N", 0.5017, 0.3347, 0.0139], ["N", 0.6627, 0.6643, 0.0156], ["N", 0.8331, 0.0005, 0.0152], ["N", 0.667, 0.1649, 0.015], ["N", 0.8323, 0.4959, 0.0146], ["N", 0.998, 0.8329, 0.0143], ["N", 0.0014, 0.3317, 0.0139], ["Ga", 0.166, 0.6664, 0.0582], ["Ga", 0.3327, 0.9997, 0.0582], ["Ga", 0.1673, 0.1674, 0.058], ["Ga", 0.3331, 0.4992, 0.0579], ["Ga", 0.4999, 0.8329, 0.0587], ["Ga", 0.5006, 0.3339, 0.0577], ["Ga", 0.6653, 0.6656, 0.0591], ["Ga", 0.8337, 0.0005, 0.0589], ["Ga", 0.6669, 0.1671, 0.0587], ["Ga", 0.833, 0.4984, 0.0583], ["Ga", 0.0005, 0.8338, 0.0585], ["Ga", 0.0011, 0.3337, 0.058], ["N", 0.0, 0.5, 0.073], ["N", 0.1667, 0.8333, 0.073], ["N", 0.0, 0.0, 0.073], ["N", 0.1667, 0.3333, 0.073], ["N", 0.3333, 0.6667, 0.073], ["N", 0.3333, 0.1667, 0.073], ["N", 0.5, 0.5, 0.073], ["N", 0.6667, 0.8333, 0.073], ["N", 0.5, 0.0, 0.073], ["N", 0.6667, 0.3333, 0.073], ["N", 0.8333, 0.6667, 0.073], ["N", 0.8333, 0.1667, 0.073], ["Ga", 0.0, 0.5, 0.1171], ["Ga", 0.1667, 0.8333, 0.1171], ["Ga", 0.0, 0.0, 0.1171], ["Ga", 0.1667, 0.3333, 0.1171], ["Ga", 0.3333, 0.6667, 0.1171], ["Ga", 0.3333, 0.1667, 0.1171], ["Ga", 0.5, 0.5, 0.1171], ["Ga", 0.6667, 0.8333, 0.1171], ["Ga", 0.5, 0.0, 0.1171], ["Ga", 0.6667, 0.3333, 0.1171], ["Ga", 0.8333, 0.6667, 0.1171], ["Ga", 0.8333, 0.1667, 0.1171], ["N", 0.1667, 0.6667, 0.1315], ["N", 0.3333, 1.0, 0.1315], ["N", 0.1667, 0.1667, 0.1315], ["N", 0.3333, 0.5, 0.1315], ["N", 0.5, 0.8333, 0.1315], ["N", 0.5, 0.3333, 0.1315], ["N", 0.6667, 0.6667, 0.1315], ["N", 0.8333, 1.0, 0.1315], ["N", 0.6667, 0.1667, 0.1315], ["N", 0.8333, 0.5, 0.1315], ["N", 0.0, 0.8333, 0.1315], ["N", 1.0, 0.3333, 0.1315], ["Ga", 0.1667, 0.6667, 0.1757], ["Ga", 0.3333, 1.0, 0.1757], ["Ga", 0.1667, 0.1667, 0.1757], ["Ga", 0.3333, 0.5, 0.1757], ["Ga", 0.5, 0.8333, 0.1757], ["Ga", 0.5, 0.3333, 0.1757], ["Ga", 0.6667, 0.6667, 0.1757], ["Ga", 0.8333, 1.0, 0.1757], ["Ga", 0.6667, 0.1667, 0.1757], ["Ga", 0.8333, 0.5, 0.1757], ["Ga", 0.0, 0.8333, 0.1757], ["Ga", 1.0, 0.3333, 0.1757], ["N", 0.0, 0.5, 0.1901], ["N", 0.1667, 0.8333, 0.1901], ["N", 0.0, 0.0, 0.1901], ["N", 0.1667, 0.3333, 0.1901], ["N", 0.3333, 0.6667, 0.1901], ["N", 0.3333, 0.1667, 0.1901], ["N", 0.5, 0.5, 0.1901], ["N", 0.6667, 0.8333, 0.1901], ["N", 0.5, 0.0, 0.1901], ["N", 0.6667, 0.3333, 0.1901], ["N", 0.8333, 0.6667, 0.1901], ["N", 0.8333, 0.1667, 0.1901], ["Ga", 0.0, 0.5, 0.2342], ["Ga", 0.1667, 0.8333, 0.2342], ["Ga", 0.0, 0.0, 0.2342], ["Ga", 0.1667, 0.3333, 0.2342], ["Ga", 0.3333, 0.6667, 0.2342], ["Ga", 0.3333, 0.1667, 0.2342], ["Ga", 0.5, 0.5, 0.2342], ["Ga", 0.6667, 0.8333, 0.2342], ["Ga", 0.5, 0.0, 0.2342], ["Ga", 0.6667, 0.3333, 0.2342], ["Ga", 0.8333, 0.6667, 0.2342], ["Ga", 0.8333, 0.1667, 0.2342], ["N", 0.1667, 0.6667, 0.2487], ["N", 0.3333, 1.0, 0.2487], ["N", 0.1667, 0.1667, 0.2487], ["N", 0.3333, 0.5, 0.2487], ["N", 0.5, 0.8333, 0.2487], ["N", 0.5, 0.3333, 0.2487], ["N", 0.6667, 0.6667, 0.2487], ["N", 0.8333, 1.0, 0.2487], ["N", 0.6667, 0.1667, 0.2487], ["N", 0.8333, 0.5, 0.2487], ["N", 0.0, 0.8333, 0.2487], ["N", 1.0, 0.3333, 0.2487], ["H", 0.3333, 1.0, 0.2717], ["H", 0.1667, 0.1667, 0.2717], ["H", 0.3333, 0.5, 0.2717], ["H", 0.5, 0.8333, 0.2717], ["H", 0.6667, 0.6667, 0.2717], ["H", 0.6667, 0.1667, 0.2717], ["H", 0.8333, 0.5, 0.2717], ["H", 0.0, 0.8333, 0.2717], ["H", 1.0, 0.3333, 0.2717], ["O", 0.8221, 0.6492, 0.6726], ["O", 0.9916, 0.2468, 0.8479], ["O", 0.3203, 0.1469, 0.6714], ["N", 0.995, 0.3534, 0.7901], ["O", 0.7303, 0.8781, 0.8565], ["Zr", 0.344, 0.5004, 0.7048], ["O", 0.8287, 0.154, 0.9575], ["Zr", 0.6645, 0.1581, 0.7042], ["O", 0.0052, 0.9563, 0.8405], ["O", 0.9602, 0.1586, 0.7364], ["N", 0.8889, 0.5555, 0.7838], ["O", 0.3447, 0.9801, 0.7792], ["O", 0.0292, 0.8412, 0.7876], ["Zr", 0.5247, 0.848, 0.8812], ["O", 0.0251, 0.539, 0.6749], ["O", 0.5736, 0.2571, 0.8979], ["Zr", 0.6454, 0.15, 0.9282], ["Zr", 0.0007, 0.2883, 0.7041], ["Zr", 0.8137, 0.8295, 0.8232], ["O", 0.0245, 0.9956, 0.6735], ["O", 0.6236, 0.8199, 0.6737], ["N", 0.8127, 0.829, 0.7299], ["N", 0.3294, 0.2962, 0.903], ["Zr", 0.4012, 0.3491, 0.8167], ["O", 0.6377, 0.0434, 0.8546], ["Zr", 0.8555, 0.1705, 0.7729], ["O", 0.3089, 0.7317, 0.8976], ["Zr", 0.9685, 0.6476, 0.9384], ["Zr", 0.8322, 0.0986, 0.8731], ["O", 0.1231, 0.7993, 0.8371], ["Al", 0.1496, 0.599, 0.8807], ["O", 0.0199, 0.6585, 0.7251], ["O", 0.3289, 0.6849, 0.6763], ["N", 0.5164, 0.6644, 0.7277], ["O", 0.8271, 0.2507, 0.9008], ["N", 0.1717, 0.3354, 0.954], ["Zr", 0.4804, 0.3136, 0.6916], ["Al", 0.4846, 0.8409, 0.697], ["O", 0.6218, 0.9684, 0.7256], ["O", 0.7992, 0.9754, 0.7915], ["O", 0.4646, 0.9924, 0.9024], ["Zr", 0.8921, 0.7285, 0.7537], ["N", 0.5292, 0.3431, 0.7797], ["Al", 0.3323, 0.8228, 0.7627], ["Zr", 0.0018, 0.3406, 0.9316], ["N", 0.0072, 0.6335, 0.8926], ["N", 0.5785, 0.3774, 0.8394], ["O", 0.3824, 0.0382, 0.8376], ["O", 0.7129, 0.6991, 0.7827], ["Zr", 0.5419, 0.5079, 0.7574], ["O", 0.135, 0.5532, 0.8411], ["O", 0.8104, 0.6492, 0.9615], ["Zr", 0.3552, 0.152, 0.7536], ["Zr", 0.3269, 0.6265, 0.8114], ["Zr", 0.7365, 0.4685, 0.8688], ["O", 0.2647, 0.183, 0.8469], ["O", 0.4158, 0.5197, 0.7898], ["Zr", 0.1743, 0.1409, 0.9333], ["O", 0.204, 0.0234, 0.727], ["O", 0.5212, 0.6826, 0.9054], ["O", 0.5039, 0.9842, 0.9595], ["Al", 0.8287, 0.0015, 0.9431], ["N", 0.6493, 0.2941, 0.9562], ["N", 0.6735, 0.1651, 0.7911], ["N", 0.3833, 0.3561, 0.728], ["N", 0.1505, 0.8127, 0.9556], ["O", 0.2518, 0.1703, 0.79], ["O", 0.4312, 0.7773, 0.8418], ["O", 0.3092, 0.4485, 0.8407], ["O", 0.9879, 0.021, 0.9584], ["Zr", 0.6913, 0.7038, 0.6963], ["O", 0.3353, 0.6763, 0.9579], ["Zr", 0.1863, 0.3057, 0.8726], ["O", 0.1721, 0.3496, 0.675], ["O", 0.194, 0.991, 0.8954], ["Zr", 0.3835, 0.1345, 0.8777], ["Al", 0.0512, 0.6957, 0.8045], ["O", 0.7171, 0.5467, 0.7272], ["Zr", 0.1913, 0.0001, 0.8175], ["N", 0.9901, 0.4882, 0.9559], ["Al", 0.1749, 0.7005, 0.6969], ["Zr", 0.3296, 0.8462, 0.9364], ["Zr", 0.5231, 0.9938, 0.8136], ["Zr", 0.0285, 0.5048, 0.7587], ["O", 0.0097, 0.1453, 0.9017], ["N", 0.4787, 0.8211, 0.7837], ["N", 0.1615, 0.451, 0.899], ["Zr", 0.0095, 0.8125, 0.8763], ["O", 0.7153, 0.9795, 0.9112], ["O", 0.1732, 0.8411, 0.6751], ["N", 0.6734, 0.3298, 0.6759], ["O", 0.5158, 0.995, 0.6748], ["O", 0.8344, 0.181, 0.6749], ["Zr", 0.6535, 0.8406, 0.7562], ["Al", 0.99, 0.3898, 0.8303], ["Zr", 0.5108, 0.3447, 0.9352], ["O", 0.8393, 0.3975, 0.8409], ["O", 0.3264, 0.8019, 0.7227], ["Zr", 0.3365, 0.5247, 0.9311], ["O", 0.5147, 0.1879, 0.7235], ["N", 0.4969, 0.5005, 0.6752], ["Zr", 0.7082, 0.3643, 0.8012], ["N", 0.1888, 0.6715, 0.7836], ["N", 0.5042, 0.5171, 0.9548], ["N", 0.3384, 0.1718, 0.9569], ["O", 0.6793, 0.5211, 0.9081], ["O", 0.8845, 0.8021, 0.9105], ["Al", 0.168, 0.9954, 0.689], ["O", 0.1544, 0.4821, 0.7244], ["Zr", 0.6857, 0.687, 0.9297], ["O", 0.7049, 0.842, 0.9603], ["O", 0.8232, 0.6731, 0.8493], ["N", 0.8494, 0.3348, 0.7268], ["Zr", 0.8424, 0.4978, 0.6986]]}, "definitions": "The barrier for holes is the channel's valence edge less the insulator's, and that for electrons is the insulator's conduction edge less the channel's. By our own rule, the glass's valence edge passes over one filled level for every 20 anions, which in oxides usually puts it 0.2 to 0.7 eV under the highest, and with nitrogen can put it further. Its conduction edge passes over up to as many empty levels that are spread over fewer than ten atoms.", "run_times": ["r²SCAN and HSE06 on the channel's crystal (4 atoms): 11 s on 16 vCPUs (Intel Xeon).", "melt, quench and vibrations of the glass with PET-MAD, 6 runs (106 atoms): 1,608 to 2,401 s each on 4 vCPUs (AMD EPYC).", "r²SCAN relaxation of the glass in the DFT code, 6 runs (106 atoms): 167 to 1,464 s each on 16 vCPUs (Intel Xeon).", "levels of the glass in the DFT code, once with HSE06 and twice with dielectric-dependent PBE0, 6 runs (106 atoms): 333 to 1,215 s each on 16 vCPUs (Intel Xeon).", "melt and quench of the insulator on the channel with PET-MAD, 10 runs (282 atoms): 1,155 to 1,513 s each on 16 vCPUs (AMD EPYC).", "r²SCAN relaxation of the stack in the DFT code, 10 runs (372 atoms): 300 to 682 s each on 16 vCPUs (Intel Xeon)."]}